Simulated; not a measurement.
{"formula": "LiBaPu2N4", "space_group": "Cmcm", "property": "electric field gradients and quadrupole couplings", "method": {"name": "r²SCAN", "program": "dft", "known_error": "In our tests on 74 crystals, none a known magnet or with a U, 83 quadrupole couplings lay typically 10% from the measured ones, but small ones can be far off, and in four salts with nearly degenerate d orbitals Fe's Mössbauer splittings were mostly 1.6 to 3 times too large."}, "notes": ["The gradients are for atoms at rest. Vzz is the tensor's principal value of largest size. A coupling is the size of eQVzz/h, for the isotope's tabulated quadrupole moment Q (Stone, IAEA, INDC(NDS)-0833, 2021). A site's number counts its element's sites in the structure's order.", "Spin–orbit coupling is left out, which can move the gradients at and beside Pu. In our tests it moved some heavy elements' by next to nothing, and Bi's in Bi₂Se₃ by over half.", "The gradients are those of the magnetic state, whose order, uneven filling of the orbitals or slight distortion can give a site a gradient or an asymmetry that the structure's symmetry forbids. Where it makes a site's atoms differ, the largest is given. An NQR line leaves out the hyperfine field of that order, which would split it.", "The remaining notes are on the crystal's structure and ground state.", "A partly filled 5f shell has several states in r²SCAN, and a calculation can end in one that is up to 0.1 eV per atom above the lowest, with another gap and another ranking of the magnetic orders. In our tests, r²SCAN's volumes for metals with moments on plutonium ran from 6% too small to 10% too large.", "The ground state's moments on plutonium are the spins alone, without the orbital moments that spin–orbit coupling brings. The real moments on plutonium, and their order, may be quite different, and in many such metals they vanish.", "DFT can miss strong correlation in the 5f bands of plutonium, so the real states at the Fermi level may be quite different.", "r²SCAN can give a metal moments that are too large, or that the real one lacks, and can choose the wrong order."], "caution": "Some of these results are doubtful; see the notes after them.", "values": {"sites": {"Li": {"Vzz_1e21_V_per_m2": 0.1, "asymmetry": 0.17, "isotope": "7Li", "quadrupole_coupling_size_MHz": 0.096, "highest_NQR_line_MHz": 0.048}, "Ba": {"Vzz_1e21_V_per_m2": 10.4, "asymmetry": 0.42, "isotope": "137Ba", "quadrupole_coupling_size_MHz": 59.3, "highest_NQR_line_MHz": 30.5}, "Pu": {"Vzz_1e21_V_per_m2": null}, "N1": {"Vzz_1e21_V_per_m2": 1.66, "asymmetry": 0.29, "Vzz_axis": "at 88° to its shortest bond (to Pu)", "isotope": "14N", "quadrupole_coupling_size_MHz": 0.82, "highest_NQR_line_MHz": 0.674}, "N2": {"Vzz_1e21_V_per_m2": -1.09, "asymmetry": 0.6, "Vzz_axis": "along c", "isotope": "14N", "quadrupole_coupling_size_MHz": 0.537, "highest_NQR_line_MHz": 0.483}, "N3": {"Vzz_1e21_V_per_m2": -0.91, "asymmetry": 0.93, "Vzz_axis": "towards a neighbouring Li", "isotope": "14N", "quadrupole_coupling_size_MHz": 0.449, "highest_NQR_line_MHz": 0.442}}}, "structure": {"cell": {"a": 3.573, "b": 11.628, "c": 11.475}, "sites": [["Li", "4c", 0, 0.1742, 0.25], ["Ba", "4c", 0, 0.8999, 0.25], ["Pu", "8f", 0, 0.3656, 0.5593], ["N", "4a", 0, 0, 0], ["N", "4c", 0, 0.5865, 0.25], ["N", "8f", 0, 0.2533, 0.0976]], "relaxed_in": "r²SCAN", "starting_structure": "a calculated one from the Alexandria database"}, "ground_state": {"method": "r²SCAN", "program": "dft", "energy_above_hull_meV_per_atom": 0, "magnetic_order": "ferromagnetic"}, "notes_on_the_results": {"notes": ["In 10²¹ V/m², Vzz comes out as +24.1 (asymmetry 0.30) at Pu. That isn't given as a value, since the f shell may be partly filled, and this calculation can't be relied on for which of its orbitals are filled.", "By Löwdin's projections, N1's p orbital along the axis of Vzz holds 1.29 electrons, and the two across it 1.33 each on average; N2's p orbital along the axis of Vzz holds 1.34 electrons, and the two across it 1.38 each on average; N3's p orbital along the axis of Vzz holds 1.36 electrons, and the two across it 1.32 each on average. These counts move charge from anions to cations, so they compare only between sites with like neighbours, and to about 0.03 electron. In our tests an imbalance of under 0.2 electron followed the gradient poorly.", "At Li and Ba, a coarser mesh of k-points may change the gradient by up to a quarter, or by 0.04 × 10²¹ V/m² where it is small.", "Where the asymmetry is near 1, Vzz's sign and axis say little.", "The remaining notes are on the crystal's structure and ground state.", "The ground state's bands, in r²SCAN, touch or overlap only slightly, and that functional can close a real gap.", "Spin–orbit coupling takes the ground state's density of states at the Fermi level from 0.18 to 0.34 per eV per atom."]}, "run_times": {"this_property": ["r²SCAN single point with electric field gradients, 2 runs (16 atoms, spin-polarised): 64 s (450 k-points) and 5.0 min (768 k-points) on 16 vCPUs.", "r²SCAN single point (16 atoms, 480 k-points, spin-polarised): 6.9 min on 16 vCPUs (Intel Xeon).", "Together these used 3.5 vCPU-hours."]}}